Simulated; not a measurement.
{"formula": "Ba2Au4Sn3Ge", "space_group": "P-4m2", "property": "electric field gradients and quadrupole couplings", "method": {"name": "r²SCAN", "program": "dft", "known_error": "These runs use's own PAW data, which differ from the ground state's."}, "notes": ["The gradients are for atoms at rest. Vzz is the tensor's principal value of largest size. A coupling is the size of eQVzz/h, for the isotope's tabulated quadrupole moment Q (Stone, IAEA, INDC(NDS)-0833, 2021). A site's number counts its element's sites in the structure's order.", "Spin–orbit coupling is left out, which can move the gradients at and beside Au and Sn. In our tests it moved some heavy elements' by next to nothing, and Bi's in Bi₂Se₃ by over half."], "caution": "Some of these results are doubtful; see the notes after them.", "structure": {"cell": {"a": 4.815, "c": 11.021}, "sites": [["Ba", "2g", 0, 0.5, 0.2497], ["Au", "1a", 0, 0, 0], ["Au", "1b", 0.5, 0.5, 0], ["Au", "2g", 0, 0.5, 0.6216], ["Sn", "1c", 0.5, 0.5, 0.5], ["Sn", "2g", 0, 0.5, 0.8725], ["Ge", "1d", 0, 0, 0.5]], "relaxed_in": "r²SCAN", "starting_structure": "a calculated one from the Alexandria database"}, "values": {"sites": {"Ba": {"Vzz_1e21_V_per_m2": 2.03, "asymmetry": 0.33, "isotope": "137Ba", "quadrupole_coupling_size_MHz": 11.6, "highest_NQR_line_MHz": 5.9}, "Au1": {"Vzz_1e21_V_per_m2": -6.0, "asymmetry": 0.0, "Vzz_axis": "along c", "isotope": "197Au", "quadrupole_coupling_size_MHz": 79.4, "highest_NQR_line_MHz": 39.7}, "Au2": {"Vzz_1e21_V_per_m2": -5.72, "asymmetry": 0.0, "Vzz_axis": "along c", "isotope": "197Au", "quadrupole_coupling_size_MHz": 75.7, "highest_NQR_line_MHz": 37.8}, "Au3": {"Vzz_1e21_V_per_m2": 3.52, "asymmetry": 0.9, "Vzz_axis": "at right angles to c", "isotope": "197Au", "quadrupole_coupling_size_MHz": 46.5, "highest_NQR_line_MHz": 26.2}, "Sn1": {"Vzz_1e21_V_per_m2": -12.6, "asymmetry": 0.0}, "Sn2": {"Vzz_1e21_V_per_m2": 3.02, "asymmetry": 0.09}, "Ge": {"Vzz_1e21_V_per_m2": -8.23, "asymmetry": 0.0, "isotope": "73Ge", "quadrupole_coupling_size_MHz": 39.0, "highest_NQR_line_MHz": 6.5}}}, "ground_state": {"method": "r²SCAN", "program": "dft", "energy_above_hull_meV_per_atom": 14, "magnetic_order": "none"}, "notes_on_the_results": {"notes": ["At Au3, a coarser mesh of k-points changes the gradient by 9%.", "By Löwdin's projections in the DFT code, Au1's d orbitals hold 9.66 electrons, and dxy + dx²−y² − (dxz + dyz)/2 − dz² is 0.00, with z along the axis of Vzz; Au2's d orbitals hold 9.66 electrons, and dxy + dx²−y² − (dxz + dyz)/2 − dz² is +0.01, with z along the axis of Vzz; Au3's d orbitals hold 9.59 electrons, and dxy + dx²−y² − (dxz + dyz)/2 − dz² is +0.01, with z along the axis of Vzz. These counts move charge from anions to cations, so they compare only between sites with like neighbours, and to about 0.03 electron. A positive imbalance makes Vzz more positive, but uneven p orbitals, which aren't counted, often outweigh it.", "The gradient at Au1, Au2 and Au3 is less sure than the known error says. Those of linear gold(I) were 11 to 38% too small, and those of square-planar gold(III) up to 1.9 mm/s off, most of all where the measured one is near zero.", "At Ba, Sn1, Sn2 and Ge, a coarser mesh of k-points may change the gradient by up to a quarter, or by 0.04 × 10²¹ V/m² where it is small.", "Where the asymmetry is near 1, Vzz's sign and axis say little."]}, "run_times": {"this_property": ["r²SCAN single point with electric field gradients (10 atoms, 1,568 k-points): 5.2 min on 4 vCPUs (Intel Xeon).", "r²SCAN single point with electric field gradients on a coarser k-mesh as a check (10 atoms, 726 k-points): 39 s on 4 vCPUs (Intel Xeon).", "r²SCAN single point (10 atoms, 384 k-points): 42 s on 4 vCPUs (AMD EPYC).", "Together these used 26 vCPU-minutes."]}}